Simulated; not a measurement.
{"step": "CH3C(CH)O* → CH3CCH* + O*", "face": "TiN(100)", "about": "Part of a network of reactions for the thermal atomic layer deposition of TiN on itself. The slab was cut from the crystal at rev-vdW-DF2's lattice (a = 4.230 Å), and is 6.4 Å thick, with its lowest 50% of atoms held and N and Ti outermost. In rev-vdW-DF2 it had the lowest surface energy of 6 endings with the film's own formula, of 6 low-index faces that aren't polar, each in its smallest cell. In rev-vdW-DF2's tests of this slab with Cl, CO and an adatom, a finer k-mesh than the energies' moved an energy of adsorption by up to 0.03 eV (1.4%), a wider cell (where the site was the same) by 0.010 eV (0.5%), and more held layers by 0.12 eV (6.2%), where the percentages are of those energies' mean size. Its low work function can bring the program's warning of density in the vacuum, but 7.5 Å more vacuum moved the energies of NH₃, NH₂ and Br by under 0.001 eV (0.1% of their binding). Vibrations are taken on a rigid slab, so by the reduced mass the stretch of a bond to one of its N, other than H's, can be a quarter or more too low.", "method": "Plane-wave PAW DFT in our DFT code. rev-vdW-DF2 made the structures and vibrations, from starts that learned potentials proposed, and r²SCAN+rVV10, optB88-vdW and RPBE are single points on those structures. optB88-vdW is close kin to rev-vdW-DF2, so their agreement shows little, and RPBE has no dispersion, so it binds large fragments too weakly. A star marks what is adsorbed. Each fragment is alone in its cell on a clean face, where a film that grows is crowded and rough. Energies are electronic, with no zero-point energy unless they say so. The slab is Ti48N48, with its lowest 48 atoms held, in a cell of 1.07 nm² by 25 Å, with a dipole correction. Its k-mesh is 2×2 shifted for structures and 3×3 for energies, which are extrapolated from a Gaussian smearing of 0.2 eV. Each energy had a search for lower electronic states. rev-vdW-DF2's also tested for a magnet, and the other methods have spin only where it found one. Wavenumbers are with the slab held still, so by the reduced mass the stretch of a bond to one of its atoms is too low, by up to about half where that atom is much the lighter. Reactants and products are each at their lowest found, and apart, from runs that aren't among those timed here. Atoms count as bonded within 1.22 times the sum of their covalent radii plus 0.1 Å, and hollows of different stacking aren't told apart.", "search": "The learned potential PET-MAD began 18 scans and 40 guesses with the bonds half made, and refined the lowest, which it also tried at 24 other places. Another learned potential climbed from 32 copies of the lowest tops. DFT tried 2 of the lowest paths, and a lower one may exist. Moves between sites and conformers are taken to be faster than the step. One calculator jumped between all these structures, which is the likely cause of any warning on its trajectory's energy.", "known_errors": ["Against 15 barriers of small molecules on Ru, Rh, Ir and NiAl, derived from measurements (three are those of functionals that match molecular beams, one of them RPBE), the mean absolute error was 0.41 eV (46% of the mean size) in rev-vdW-DF2, 0.50 (55%) in r²SCAN+rVV10, 0.35 (39%) in optB88-vdW and 0.16 (18%) in RPBE. On average rev-vdW-DF2 put the 7 from the gas 0.56 eV (77%) too low, the 5 splittings on the surface 0.29 eV (31%) too low and the 3 recombinations 0.28 eV (22%) too high. In rev-vdW-DF2, 29 differences between them of over 0.2 eV (0.87 on average) were 58% off, and 86% had the right sign. So rev-vdW-DF2 missed our pass mark (0.2 eV and 25%, with differences under 50% off and 85% right in sign). RPBE met it. Trends between faces are barely tested. No measured case had a halogen, a precursor or a large ligand, or was on Mo or a silicide.", "A random 162 steps were searched again on PET-MAD alone, about three times as hard and from another seed. In rev-vdW-DF2 its top was over 0.1 eV lower (about 14% of a typical barrier) in 24, and that much higher in 11. Only 10 of the lower ones were converged saddles that lead to the products, and those were at most 0.5 eV lower.", "As a test of the program alone, VASP made r²SCAN+rVV10 single points on the same structures for 1099 steps of smaller fragments without spin. Its barriers differed from our DFT code's by a mean 0.004 eV (0.6% of their mean size), and by at most 0.03."], "outcome": "The top is a saddle that was converged on DFT's forces, with a negative curvature along its mode. DFT relaxations from its two sides gave the structures before and after it. Those could stop at 0.05 eV/Å, so either may be a shelf and no true minimum.", "top_above_the_reactants_eV": {"rev-vdW-DF2": 1.57, "r²SCAN+rVV10": 1.69, "optB88-vdW": 1.49, "RPBE": 1.47, "range": "0.22 eV, 14% of their mean size (0.20 eV without RPBE)"}, "reaction_energy_eV": {"rev-vdW-DF2": 1.05, "r²SCAN+rVV10": 1.1, "optB88-vdW": 1.04, "RPBE": 1.08, "range": "0.06 eV, 6% of their mean size (0.06 eV without RPBE)", "signs": "agree"}, "rates": {"about": "By transition-state theory, at kT/h over the highest in free energy of the top and the two sides, with no tunnelling, diffusion or count of equivalent paths. Where two fragments meet, a constant is per site, and is to be multiplied by both coverages. The adsorbate's atoms vibrate harmonically on a rigid slab, with imaginary modes and those under 50 cm⁻¹ raised to that, which understates the entropy of what is loosely bound.", "°C": [200, 300, 400], "forward": {"rev-vdW-DF2_zero_point_change_to_the_top_eV": -0.1, "rev-vdW-DF2_prefactor_over_the_top_at_300_°C_per_s": "5.9e+13", "log10_rate_constant_per_s": {"rev-vdW-DF2": [-2.0, 0.8, 2.9], "r²SCAN+rVV10": [-3.3, -0.2, 2.0], "optB88-vdW": [-1.2, 1.5, 3.5], "RPBE": [-0.9, 1.7, 3.6], "range": [2.4, 1.9, 1.6], "range_without_RPBE": [2.1, 1.7, 1.5]}}, "backward": {"rev-vdW-DF2_zero_point_change_to_the_top_eV": -0.06, "rev-vdW-DF2_prefactor_over_the_top_at_300_°C_per_s": "3.2e+13", "log10_rate_constant_per_s": {"rev-vdW-DF2": [8.5, 9.4, 10.1], "r²SCAN+rVV10": [7.7, 8.8, 9.6], "optB88-vdW": [9.2, 10.0, 10.6], "RPBE": [9.9, 10.6, 11.1], "range": [2.2, 1.8, 1.5], "range_without_RPBE": [1.5, 1.2, 1.0]}}}, "in_rev-vdW-DF2": {"apart": {"CH3C(CH)O*": "C to 1 Ti; O to 1 Ti", "CH3CCH*": "C to 1 N and 2 Ti; C to 1 Ti", "O*": "O to 1 Ti"}, "along_the_path": {"before": {"eV_against_the_top_on_the_structures_mesh": -1.59, "parting_C3–O8_Å": 1.34, "bonded": "C to 1 Ti; O to 1 Ti"}, "top": {"eV_against_the_top_on_the_structures_mesh": 0.0, "parting_C3–O8_Å": 2.26, "bonded": "C to 1 Ti; O to 1 Ti"}, "after": {"eV_against_the_top_on_the_structures_mesh": -0.49, "parting_C3–O8_Å": 3.17, "bonded": "C to 1 Ti; O to 1 Ti"}}, "at_the_top": {"bonds_to_the_slab_Å": {"C1–Ti(s)": [2.37], "O8–Ti(s)": [1.69]}, "own_bonds_Å": {"C1–H2": 1.09, "C1–C3": 1.25, "C3–C4": 1.45, "C4–H5": 1.1, "C4–H6": 1.1, "C4–H7": 1.1}, "bader_charge_e": -0.96, "bader_charges_e": {"C1": -0.1, "H2": 0.1, "C3": -0.27, "C4": 0.11, "H5": 0.05, "H6": 0.03, "H7": 0.05, "O8": -0.94}, "work_function_eV": {"clean": 3.17, "with_it": 3.21}, "d_band_centre_of_the_bonded_atoms_when_clean_eV": 0.79, "largest_move_of_a_slab_atom_Å": 0.54, "wavenumbers_cm-1": "269i 47 104 110 169 198 212 216 361 386 535 589 753 928 984 1019 1347 1391 1418 1925 2925 3007 3032 3158", "structure_Å": "C1 0.00 0.00 2.33; H2 -0.90 0.60 2.47; C3 0.78 -0.52 3.16; C4 1.43 -0.94 4.38; H5 2.45 -0.56 4.45; H6 0.84 -0.54 5.23; H7 1.47 -2.03 4.46; O8 2.42 -1.62 2.08; Ti(s) 0.00 0.00 -0.04; Ti(s) 2.48 -1.66 0.39"}}, "run_times": ["a search for a fragment's poses with the learned potential PET-MAD (104 atoms): 829 s on 16 vCPUs (Intel Xeon).", "a search for a step's saddles with the learned potential PET-MAD (104 atoms): 1,296 s on 16 vCPUs (Intel Xeon).", "rev-vdW-DF2 search for a saddle and its ends in our DFT code, with the learned potential PET-MAD choosing the steps (104 atoms): 1,146 s on 16 vCPUs (Intel Xeon).", "rev-vdW-DF2 relaxation of a slab in our DFT code (96 atoms): 72 s on 16 vCPUs (Intel Xeon).", "rev-vdW-DF2 single point on a slab in our DFT code, with a search for lower electronic states, 3 runs (96 to 104 atoms): 53 to 407 s each on 16 vCPUs (AMD EPYC, Intel Xeon).", "r²SCAN+rVV10 single point on a slab in our DFT code, with a search for lower electronic states, 2 runs (96 to 104 atoms): 141 to 160 s each on 16 vCPUs (AMD EPYC).", "optB88-vdW single point on a slab in our DFT code, with a search for lower electronic states, 2 runs (96 to 104 atoms): 53 to 171 s each on 16 vCPUs (AMD EPYC, Intel Xeon).", "RPBE single point on a slab in our DFT code, with a search for lower electronic states, 2 runs (96 to 104 atoms): 62 to 125 s each on 16 vCPUs (Intel Xeon).", "searches for saddles and their ends with a learned potential, and not DFT (104 atoms): 24 s on one shared H100.", "rev-vdW-DF2 force constants of an adsorbate by finite differences in our DFT code, 2 runs (104 atoms): 366 to 410 s each on 16 vCPUs (AMD EPYC)."]}